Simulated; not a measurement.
{"material": "amorphous Al₀.₆Si₀.₄O₁.₇ on GaAs", "family": "amorphous insulators on silicon, germanium and other cubic channels", "design": {"channel": "GaAs", "host": "Al", "guest": "Si", "share": 0.4, "nitrogen": 0}, "what": "one periodic stack of amorphous Al₀.₆Si₀.₄O₁.₇ and GaAs(001), with two interfaces", "formula": "Al34Ga48As40O109Si23", "method": "A stack is periodic, with two abrupt interfaces on GaAs(001), and has no native oxide, interlayer, hydrogen or fixed charge. Both of the channel's faces end in Ga. The insulator has just enough extra anions to take the electrons of the faces' cut bonds. The insulator was melted and quenched between the faces by the learned potential PET-MAD, with every mass set to 25 u, under restraints that keep the channel whole, its back bonds free of anions, the anions apart and the film unpolarised. Then r²SCAN relaxed it for up to about eight steps at one k-point, with the channel's inner planes held, and lined up the two sides by the potentials at their atoms. The insulator's edges are medians over 6 cells of the glass alone, which PET-MAD quenched and r²SCAN relaxed. They are from PBE0 with 1/ε∞ of exact exchange, in one snapshot of PET-MAD's zero-point and 300 K vibrations. The channel's edges are HSE06's at r²SCAN's lattice, with the valence edge raised as spin–orbit coupling raises r²SCAN's. The code is our DFT code, but for the channel's lattice and spin–orbit shift and the glass's ε∞, which are VASP's.", "check_against_measurements": {"summary": "This method failed its check, against internal photoemission from one group on 12 channels and photoemission from seven groups on silicon. Between channels, a change in the insulator's conduction edge over the channel's valence edge was 0.68 eV off (root mean square), where 0.5 was allowed and predicting no change gives 0.70. A change of insulator was 0.69 eV off for electrons, against 0.64, and 0.87 for holes, against 0.92. Without silica, both were about twice as far off as predicting no change. Against internal photoemission, the conduction edges of insulators other than silica lay 0.5 eV too low on silicon, on average, and 0.5 eV too high on germanium. Barriers for holes were 0.7 eV too high on average, and Al₂O₃'s and HfO₂'s on silicon 0.9 to 2.3 eV too high. Nine of the alloy channels weren't compared, SiGe among them. The channel's gap, which the barrier for electrons subtracts, is unchecked, as are the density, the permittivity and the bonds.", "properties": {}}, "caveats": ["The potential feels no long-range field, and it sets where the ions near the interface end up, and so the interface's dipole. Melting eight pairs again in r²SCAN moved their mean barriers by up to 0.7 eV, and the standard errors leave that out.", "A stack has a gap if r²SCAN gives it over 0.3 eV at its one k-point. The others are averaged in, and the mean is unsound if they are the majority.", "By our own rule, a cell is partly crystallised if its cations' strongest Bragg peak is over half a perfect crystal's. Glassy ones have 0.15 to 0.4 of it, and some lie between.", "The hybrid's gaps of these glasses can miss those of real films by about 2 eV either way. Silica's is 9.9 eV against a measured 8.9 (Afanas'ev and Stesmans, 2000)."], "against_photoemission": "This very pair wasn't compared. In the check's Al₂O₃ on GaAs, the insulator's conduction edge over the channel's valence edge is 0.12 eV below one group's measured value, and the barrier for holes is 1.19 eV above what follows from that group's gap of the insulator. This design may miss by another amount.", "this_stack": {"electron_barrier_ev": 3.272, "hole_barrier_ev": 3.636, "r2scan_gap_at_one_k_point_ev": 1.611}, "mean_of_all_stacks": {"electron_barrier_ev": 2.93, "hole_barrier_ev": 3.979, "percent_with_a_gap": 100.0}, "partly_crystallised": false, "strongest_bragg_peak_of_the_cations": 0.179, "mean_atom_of_the_channel_faces": {"bonds_to_insulator_anions": 1.938, "bonds_to_insulator_cations": 0.062, "bonds_along_the_face": 0.0, "share_with_under_four_bonds": 0.062}, "largest_force_left_ev_angstrom": 0.056, "quench_ps": 13.8, "structure_from_learned_potential": {"lattice_angstrom": [[11.336, 0.0, 0.0], [0.0, 11.336, 0.0], [0.0, 0.0, 33.031]], "sites_fractional": [["Ga", 0.0362, 0.9918, 0.4367], ["Ga", 0.2293, 0.216, 0.4389], ["Ga", 0.0376, 0.5372, 0.4195], ["Ga", 0.2581, 0.7519, 0.4136], ["Ga", 0.454, 0.9708, 0.4265], ["Ga", 0.7684, 0.2661, 0.4301], ["Ga", 0.5342, 0.5186, 0.4287], ["Ga", 0.7431, 0.7622, 0.4301], ["As", 0.1307, 0.3691, 0.3874], ["As", 0.367, 0.1305, 0.3881], ["As", 0.128, 0.8848, 0.3806], ["As", 0.3907, 0.6167, 0.3831], ["As", 0.6424, 0.3844, 0.3851], ["As", 0.8946, 0.1244, 0.3933], ["As", 0.6213, 0.8871, 0.387], ["As", 0.8762, 0.64, 0.3874], ["Ga", 0.0021, 0.252, 0.3446], ["Ga", 0.2543, 0.009, 0.3411], ["Ga", 0.001, 0.7566, 0.3418], ["Ga", 0.2522, 0.4953, 0.3433], ["Ga", 0.5049, 0.2568, 0.3453], ["Ga", 0.7587, 0.0099, 0.3461], ["Ga", 0.5066, 0.7522, 0.3425], ["Ga", 0.7562, 0.5079, 0.342], ["As", 0.125, 0.125, 0.3003], ["As", 0.375, 0.375, 0.3003], ["As", 0.125, 0.625, 0.3003], ["As", 0.375, 0.875, 0.3003], ["As", 0.625, 0.125, 0.3003], ["As", 0.875, 0.375, 0.3003], ["As", 0.625, 0.625, 0.3003], ["As", 0.875, 0.875, 0.3003], ["Ga", 0.0, 0.0, 0.2574], ["Ga", 0.25, 0.25, 0.2574], ["Ga", 0.0, 0.5, 0.2574], ["Ga", 0.25, 0.75, 0.2574], ["Ga", 0.5, 0.0, 0.2574], ["Ga", 0.75, 0.25, 0.2574], ["Ga", 0.5, 0.5, 0.2574], ["Ga", 0.75, 0.75, 0.2574], ["As", 0.125, 0.375, 0.2145], ["As", 0.375, 0.125, 0.2145], ["As", 0.125, 0.875, 0.2145], ["As", 0.375, 0.625, 0.2145], ["As", 0.625, 0.375, 0.2145], ["As", 0.875, 0.125, 0.2145], ["As", 0.625, 0.875, 0.2145], ["As", 0.875, 0.625, 0.2145], ["Ga", 0.0, 0.25, 0.1716], ["Ga", 0.25, 0.0, 0.1716], ["Ga", 0.0, 0.75, 0.1716], ["Ga", 0.25, 0.5, 0.1716], ["Ga", 0.5, 0.25, 0.1716], ["Ga", 0.75, 0.0, 0.1716], ["Ga", 0.5, 0.75, 0.1716], ["Ga", 0.75, 0.5, 0.1716], ["As", 0.125, 0.125, 0.1287], ["As", 0.375, 0.375, 0.1287], ["As", 0.125, 0.625, 0.1287], ["As", 0.375, 0.875, 0.1287], ["As", 0.625, 0.125, 0.1287], ["As", 0.875, 0.375, 0.1287], ["As", 0.625, 0.625, 0.1287], ["As", 0.875, 0.875, 0.1287], ["Ga", 0.9983, 0.9991, 0.0849], ["Ga", 0.2473, 0.2518, 0.0888], ["Ga", 0.997, 0.4993, 0.0827], ["Ga", 0.2515, 0.7479, 0.0885], ["Ga", 0.5022, 0.999, 0.0833], ["Ga", 0.7526, 0.2496, 0.0837], ["Ga", 0.5064, 0.496, 0.0854], ["Ga", 0.7476, 0.752, 0.0851], ["As", 0.1258, 0.3593, 0.0409], ["As", 0.3737, 0.1376, 0.0465], ["As", 0.1236, 0.8621, 0.0471], ["As", 0.3692, 0.6197, 0.0456], ["As", 0.6332, 0.3772, 0.0402], ["As", 0.8778, 0.1238, 0.038], ["As", 0.6322, 0.8733, 0.0358], ["As", 0.865, 0.6288, 0.04], ["Ga", 0.0284, 0.2175, 0.9924], ["Ga", 0.2438, 0.0054, 0.0121], ["Ga", 0.9955, 0.7509, 0.9984], ["Ga", 0.2752, 0.4664, 0.0039], ["Ga", 0.4909, 0.2626, 0.0009], ["Ga", 0.7869, 0.9807, 0.9911], ["Ga", 0.5106, 0.7172, 0.0032], ["Ga", 0.727, 0.524, 0.9926], ["O", 0.6148, 0.9885, 0.6432], ["Al", 0.1987, 0.1905, 0.5989], ["O", 0.8363, 0.5799, 0.7363], ["O", 0.5423, 0.1709, 0.9613], ["Al", 0.0735, 0.0113, 0.7235], ["O", 0.196, 0.7183, 0.7902], ["Al", 0.1616, 0.6137, 0.4903], ["O", 0.7862, 0.8311, 0.8778], ["O", 0.0986, 0.7203, 0.6651], ["Si", 0.0504, 0.9653, 0.9499], ["O", 0.8477, 0.3651, 0.4659], ["O", 0.298, 0.919, 0.5349], ["Si", 0.462, 0.4211, 0.8049], ["Si", 0.5101, 0.3667, 0.5155], ["O", 0.3534, 0.934, 0.98], ["O", 0.6559, 0.1379, 0.5894], ["O", 0.368, 0.7273, 0.8515], ["O", 0.5012, 0.4405, 0.4737], ["Al", 0.3236, 0.8233, 0.8121], ["Si", 0.5566, 0.3805, 0.6676], ["O", 0.3437, 0.3679, 0.8244], ["Al", 0.3624, 0.8147, 0.4982], ["Al", 0.8741, 0.5216, 0.902], ["Al", 0.9002, 0.6255, 0.5692], ["Al", 0.7703, 0.8721, 0.5405], ["Al", 0.8519, 0.2104, 0.6996], ["Si", 0.1146, 0.5833, 0.9304], ["Al", 0.9576, 0.4594, 0.7477], ["O", 0.9939, 0.148, 0.7136], ["O", 0.6413, 0.1814, 0.4466], ["O", 0.2674, 0.1322, 0.8358], ["Si", 0.3099, 0.921, 0.5871], ["Al", 0.3851, 0.0473, 0.8654], ["Si", 0.7936, 0.6038, 0.7826], ["O", 0.6538, 0.5983, 0.782], ["O", 0.0024, 0.2665, 0.9419], ["Al", 0.0918, 0.2436, 0.7442], ["Si", 0.7532, 0.1256, 0.5552], ["O", 0.4088, 0.5523, 0.905], ["O", 0.1162, 0.728, 0.5264], ["Al", 0.6546, 0.3862, 0.871], ["O", 0.8957, 0.7728, 0.5481], ["O", 0.4904, 0.0237, 0.476], ["O", 0.7711, 0.6012, 0.6637], ["O", 0.509, 0.8064, 0.5056], ["O", 0.5584, 0.4552, 0.8389], ["O", 0.6281, 0.05, 0.8037], ["O", 0.4189, 0.1905, 0.8846], ["Si", 0.1077, 0.8547, 0.6481], ["O", 0.9688, 0.8832, 0.4703], ["Al", 0.0819, 0.8264, 0.7938], ["O", 0.4195, 0.9544, 0.8229], ["Al", 0.1886, 0.3439, 0.5262], ["O", 0.5903, 0.4893, 0.634], ["Al", 0.8924, 0.3548, 0.8234], ["O", 0.0031, 0.3307, 0.7761], ["O", 0.9161, 0.644, 0.875], ["O", 0.2524, 0.2403, 0.6431], ["O", 0.843, 0.0062, 0.5607], ["O", 0.2374, 0.325, 0.476], ["O", 0.1901, 0.643, 0.894], ["O", 0.8369, 0.2365, 0.5534], ["O", 0.5758, 0.3819, 0.9187], ["O", 0.31, 0.9658, 0.8998], ["O", 0.8829, 0.3734, 0.7058], ["O", 0.2698, 0.6208, 0.7105], ["Al", 0.1747, 0.6926, 0.5769], ["O", 0.9873, 0.3004, 0.8608], ["O", 0.6874, 0.0804, 0.5146], ["Si", 0.8763, 0.7576, 0.8509], ["Al", 0.959, 0.0034, 0.8585], ["O", 0.7536, 0.5973, 0.589], ["Al", 0.3073, 0.6443, 0.7606], ["O", 0.3608, 0.7566, 0.9322], ["O", 0.6129, 0.614, 0.5276], ["O", 0.1555, 0.8687, 0.9466], ["O", 0.4052, 0.4172, 0.5435], ["O", 0.1125, 0.0711, 0.979], ["Al", 0.2823, 0.3363, 0.6802], ["O", 0.2151, 0.1914, 0.5426], ["O", 0.4391, 0.8874, 0.6022], ["O", 0.7307, 0.1866, 0.7294], ["O", 0.057, 0.5531, 0.7243], ["O", 0.0385, 0.0854, 0.8245], ["Al", 0.6632, 0.2913, 0.7573], ["O", 0.2065, 0.8264, 0.6069], ["O", 0.6182, 0.6573, 0.4494], ["Si", 0.5783, 0.1299, 0.4863], ["Si", 0.5803, 0.8746, 0.614], ["O", 0.7311, 0.0034, 0.9427], ["Al", 0.3, 0.2718, 0.8609], ["O", 0.5831, 0.2439, 0.6529], ["O", 0.8799, 0.4935, 0.7977], ["O", 0.7967, 0.5093, 0.9458], ["O", 0.4224, 0.3942, 0.6801], ["O", 0.0219, 0.6664, 0.9533], ["O", 0.998, 0.8999, 0.6209], ["O", 0.4955, 0.2258, 0.5086], ["Si", 0.082, 0.4614, 0.6117], ["O", 0.0059, 0.0116, 0.9079], ["O", 0.1521, 0.4975, 0.6529], ["O", 0.5978, 0.8074, 0.8149], ["O", 0.812, 0.0537, 0.8589], ["O", 0.0254, 0.8963, 0.7525], ["O", 0.8585, 0.5127, 0.5312], ["O", 0.1958, 0.3103, 0.896], ["O", 0.9418, 0.9, 0.9762], ["O", 0.3144, 0.6408, 0.5783], ["Si", 0.6634, 0.1298, 0.6387], ["Al", 0.9666, 0.2859, 0.5746], ["Al", 0.488, 0.4874, 0.9428], ["O", 0.1562, 0.3661, 0.5844], ["O", 0.1652, 0.1061, 0.7601], ["Si", 0.1683, 0.0669, 0.8082], ["O", 0.6495, 0.2263, 0.8726], ["O", 0.5765, 0.9753, 0.8748], ["O", 0.048, 0.5973, 0.5895], ["O", 0.0296, 0.4742, 0.9107], ["Al", 0.013, 0.8404, 0.5178], ["O", 0.0187, 0.3413, 0.5245], ["O", 0.068, 0.971, 0.541], ["Si", 0.6689, 0.612, 0.6316], ["O", 0.6373, 0.3781, 0.5377], ["O", 0.195, 0.3297, 0.7216], ["Si", 0.3334, 0.6658, 0.8937], ["O", 0.9519, 0.4033, 0.6098], ["O", 0.1437, 0.9513, 0.6804], ["O", 0.5744, 0.593, 0.9733], ["O", 0.4086, 0.7622, 0.7709], ["O", 0.0362, 0.1582, 0.595], ["Al", 0.9866, 0.0133, 0.586], ["O", 0.7988, 0.1494, 0.6529], ["O", 0.801, 0.4283, 0.8675], ["O", 0.1982, 0.5019, 0.5239], ["O", 0.2064, 0.5263, 0.9606], ["O", 0.32, 0.664, 0.4961], ["O", 0.7319, 0.8003, 0.4911], ["Si", 0.9325, 0.4268, 0.4978], ["O", 0.3383, 0.8609, 0.4472], ["Al", 0.1927, 0.051, 0.5212], ["O", 0.8423, 0.7213, 0.8043], ["Al", 0.7235, 0.962, 0.8936], ["Al", 0.7791, 0.49, 0.6984], ["O", 0.422, 0.551, 0.7841], ["O", 0.7621, 0.2749, 0.804], ["O", 0.4079, 0.3974, 0.979], ["Al", 0.342, 0.5545, 0.5369], ["O", 0.6008, 0.7391, 0.6323], ["O", 0.0151, 0.5271, 0.4762], ["Si", 0.5655, 0.9398, 0.8259], ["Si", 0.0569, 0.3269, 0.9017], ["Al", 0.7038, 0.5076, 0.5469], ["O", 0.2538, 0.043, 0.5977], ["O", 0.1578, 0.075, 0.4672], ["Si", 0.2987, 0.8842, 0.9385], ["Al", 0.5292, 0.6818, 0.794], ["O", 0.6553, 0.8694, 0.5728], ["O", 0.1498, 0.6512, 0.4384], ["O", 0.9871, 0.8508, 0.8392], ["Si", 0.1428, 0.6014, 0.6905], ["O", 0.2004, 0.9262, 0.8105], ["Si", 0.6098, 0.7169, 0.4958], ["Al", 0.5467, 0.2246, 0.9133], ["O", 0.5249, 0.3301, 0.7738], ["O", 0.6479, 0.4078, 0.7061], ["Al", 0.7146, 0.1475, 0.8319]]}, "structure_after_r2scan": {"lattice_angstrom": [[11.336, 0.0, 0.0], [0.0, 11.336, 0.0], [0.0, 0.0, 33.031]], "sites_fractional": [["Ga", 0.0318, 0.9851, 0.4374], ["Ga", 0.2247, 0.209, 0.4391], ["Ga", 0.0353, 0.5324, 0.4206], ["Ga", 0.2534, 0.7466, 0.4148], ["Ga", 0.4496, 0.9634, 0.4279], ["Ga", 0.7617, 0.2619, 0.4306], ["Ga", 0.53, 0.5138, 0.4289], ["Ga", 0.7409, 0.7577, 0.4304], ["As", 0.1291, 0.3656, 0.3879], ["As", 0.3649, 0.1246, 0.389], ["As", 0.125, 0.8803, 0.3812], ["As", 0.3878, 0.6143, 0.3837], ["As", 0.6392, 0.3811, 0.3851], ["As", 0.8913, 0.1212, 0.3944], ["As", 0.6189, 0.8836, 0.388], ["As", 0.8747, 0.636, 0.3881], ["Ga", 0.9993, 0.2493, 0.3448], ["Ga", 0.2518, 0.0057, 0.3415], ["Ga", 0.9983, 0.7532, 0.3419], ["Ga", 0.2499, 0.4933, 0.3435], ["Ga", 0.502, 0.2532, 0.3456], ["Ga", 0.7564, 0.0077, 0.3465], ["Ga", 0.5048, 0.7502, 0.3429], ["Ga", 0.7544, 0.5054, 0.3422], ["As", 0.125, 0.125, 0.3003], ["As", 0.375, 0.375, 0.3003], ["As", 0.125, 0.625, 0.3003], ["As", 0.375, 0.875, 0.3003], ["As", 0.625, 0.125, 0.3003], ["As", 0.875, 0.375, 0.3003], ["As", 0.625, 0.625, 0.3003], ["As", 0.875, 0.875, 0.3003], ["Ga", 0.0, 0.0, 0.2574], ["Ga", 0.25, 0.25, 0.2574], ["Ga", 0.0, 0.5, 0.2574], ["Ga", 0.25, 0.75, 0.2574], ["Ga", 0.5, 0.0, 0.2574], ["Ga", 0.75, 0.25, 0.2574], ["Ga", 0.5, 0.5, 0.2574], ["Ga", 0.75, 0.75, 0.2574], ["As", 0.125, 0.375, 0.2145], ["As", 0.375, 0.125, 0.2145], ["As", 0.125, 0.875, 0.2145], ["As", 0.375, 0.625, 0.2145], ["As", 0.625, 0.375, 0.2145], ["As", 0.875, 0.125, 0.2145], ["As", 0.625, 0.875, 0.2145], ["As", 0.875, 0.625, 0.2145], ["Ga", 0.0, 0.25, 0.1716], ["Ga", 0.25, 0.0, 0.1716], ["Ga", 0.0, 0.75, 0.1716], ["Ga", 0.25, 0.5, 0.1716], ["Ga", 0.5, 0.25, 0.1716], ["Ga", 0.75, 0.0, 0.1716], ["Ga", 0.5, 0.75, 0.1716], ["Ga", 0.75, 0.5, 0.1716], ["As", 0.125, 0.125, 0.1287], ["As", 0.375, 0.375, 0.1287], ["As", 0.125, 0.625, 0.1287], ["As", 0.375, 0.875, 0.1287], ["As", 0.625, 0.125, 0.1287], ["As", 0.875, 0.375, 0.1287], ["As", 0.625, 0.625, 0.1287], ["As", 0.875, 0.875, 0.1287], ["Ga", 0.9971, 0.9996, 0.0849], ["Ga", 0.2467, 0.2522, 0.0886], ["Ga", 0.9966, 0.4995, 0.0828], ["Ga", 0.2513, 0.748, 0.0884], ["Ga", 0.5027, 0.9983, 0.0835], ["Ga", 0.7527, 0.2492, 0.0837], ["Ga", 0.5054, 0.4967, 0.0854], ["Ga", 0.7478, 0.7514, 0.0849], ["As", 0.1229, 0.3593, 0.0412], ["As", 0.3738, 0.1366, 0.0468], ["As", 0.1227, 0.8629, 0.0473], ["As", 0.3672, 0.619, 0.0455], ["As", 0.6323, 0.3775, 0.0408], ["As", 0.8754, 0.1225, 0.038], ["As", 0.6307, 0.8723, 0.036], ["As", 0.8655, 0.6278, 0.0401], ["Ga", 0.0263, 0.2166, 0.9932], ["Ga", 0.2432, 0.0055, 0.0124], ["Ga", 0.9967, 0.751, 0.9988], ["Ga", 0.2732, 0.4655, 0.0043], ["Ga", 0.4899, 0.2622, 0.0017], ["Ga", 0.7837, 0.9774, 0.9914], ["Ga", 0.5082, 0.7181, 0.0034], ["Ga", 0.7245, 0.5243, 0.9934], ["O", 0.6051, 0.9793, 0.6443], ["Al", 0.1894, 0.1816, 0.6], ["O", 0.8251, 0.5708, 0.7369], ["O", 0.5404, 0.1691, 0.9623], ["Al", 0.0657, 0.0045, 0.7248], ["O", 0.1892, 0.7132, 0.7916], ["Al", 0.1565, 0.605, 0.4923], ["O", 0.7737, 0.8256, 0.877], ["O", 0.0916, 0.7128, 0.666], ["Si", 0.0475, 0.9657, 0.9508], ["O", 0.8394, 0.3627, 0.4662], ["O", 0.2901, 0.9115, 0.5363], ["Si", 0.4551, 0.4166, 0.806], ["Si", 0.5062, 0.3621, 0.5154], ["O", 0.3517, 0.9317, 0.9805], ["O", 0.6469, 0.1286, 0.5904], ["O", 0.3646, 0.726, 0.8523], ["O", 0.4925, 0.4325, 0.4729], ["Al", 0.3179, 0.8199, 0.8126], ["Si", 0.5476, 0.3716, 0.6685], ["O", 0.3361, 0.3638, 0.8252], ["Al", 0.3566, 0.808, 0.4996], ["Al", 0.8694, 0.5192, 0.9023], ["Al", 0.8914, 0.6197, 0.5703], ["Al", 0.7619, 0.8647, 0.5417], ["Al", 0.8428, 0.2016, 0.7006], ["Si", 0.1111, 0.5791, 0.9307], ["Al", 0.9486, 0.4527, 0.7483], ["O", 0.9849, 0.1403, 0.715], ["O", 0.6345, 0.1778, 0.4473], ["O", 0.2636, 0.1274, 0.8365], ["Si", 0.3021, 0.9142, 0.5883], ["Al", 0.3854, 0.0435, 0.8661], ["Si", 0.7871, 0.5987, 0.7834], ["O", 0.6473, 0.5942, 0.7843], ["O", 0.9968, 0.2663, 0.943], ["Al", 0.0826, 0.2368, 0.7451], ["Si", 0.7457, 0.1192, 0.5565], ["O", 0.4069, 0.5513, 0.9061], ["O", 0.107, 0.7183, 0.5285], ["Al", 0.6493, 0.383, 0.8717], ["O", 0.8876, 0.7663, 0.5493], ["O", 0.4844, 0.0191, 0.477], ["O", 0.7634, 0.5928, 0.6642], ["O", 0.5038, 0.7997, 0.5049], ["O", 0.5506, 0.4497, 0.8402], ["O", 0.6229, 0.0488, 0.8038], ["O", 0.4144, 0.1877, 0.8857], ["Si", 0.0987, 0.8478, 0.6492], ["O", 0.9658, 0.875, 0.4708], ["Al", 0.0753, 0.8213, 0.7954], ["O", 0.4133, 0.952, 0.8221], ["Al", 0.1739, 0.3341, 0.5263], ["O", 0.5827, 0.48, 0.635], ["Al", 0.8864, 0.3513, 0.8239], ["O", 0.9945, 0.3243, 0.777], ["O", 0.91, 0.6432, 0.876], ["O", 0.2441, 0.2373, 0.6431], ["O", 0.8341, 0.9983, 0.5618], ["O", 0.2266, 0.316, 0.4769], ["O", 0.1873, 0.6385, 0.8944], ["O", 0.8307, 0.2287, 0.5564], ["O", 0.573, 0.3797, 0.9199], ["O", 0.3079, 0.963, 0.9003], ["O", 0.8743, 0.3649, 0.7067], ["O", 0.2617, 0.6119, 0.7118], ["Al", 0.1648, 0.6856, 0.5792], ["O", 0.9794, 0.2969, 0.8618], ["O", 0.6807, 0.0775, 0.5153], ["Si", 0.8685, 0.7547, 0.8512], ["Al", 0.9528, 0.0015, 0.8596], ["O", 0.7449, 0.5887, 0.5897], ["Al", 0.2996, 0.639, 0.7617], ["O", 0.355, 0.7536, 0.9332], ["O", 0.6097, 0.6083, 0.5273], ["O", 0.1524, 0.8689, 0.9477], ["O", 0.4103, 0.417, 0.5458], ["O", 0.1104, 0.0714, 0.9797], ["Al", 0.2726, 0.331, 0.6808], ["O", 0.2043, 0.1836, 0.5439], ["O", 0.4304, 0.8766, 0.6032], ["O", 0.7225, 0.1791, 0.7307], ["O", 0.0471, 0.5476, 0.7252], ["O", 0.0343, 0.0822, 0.8261], ["Al", 0.6551, 0.2844, 0.758], ["O", 0.1972, 0.8209, 0.6081], ["O", 0.6161, 0.652, 0.4492], ["Si", 0.5715, 0.1262, 0.487], ["Si", 0.5716, 0.865, 0.6151], ["O", 0.7234, 0.9926, 0.9432], ["Al", 0.2946, 0.2664, 0.8617], ["O", 0.5741, 0.2352, 0.6538], ["O", 0.8755, 0.4904, 0.7987], ["O", 0.7955, 0.5092, 0.9469], ["O", 0.4136, 0.386, 0.6813], ["O", 0.0212, 0.6641, 0.9542], ["O", 0.9882, 0.8917, 0.6223], ["O", 0.4875, 0.2213, 0.5094], ["Si", 0.0694, 0.4545, 0.6135], ["O", 0.9997, 0.011, 0.9091], ["O", 0.1427, 0.4891, 0.6543], ["O", 0.5913, 0.8054, 0.8141], ["O", 0.8048, 0.0494, 0.8598], ["O", 0.0191, 0.8905, 0.7541], ["O", 0.8534, 0.508, 0.532], ["O", 0.1898, 0.3054, 0.8967], ["O", 0.94, 0.9005, 0.9775], ["O", 0.3009, 0.6277, 0.5823], ["Si", 0.6542, 0.1203, 0.6396], ["Al", 0.9611, 0.2795, 0.5767], ["Al", 0.4863, 0.4863, 0.9437], ["O", 0.1375, 0.3564, 0.5852], ["O", 0.1575, 0.1002, 0.7611], ["Si", 0.1634, 0.0623, 0.8094], ["O", 0.645, 0.2233, 0.8736], ["O", 0.567, 0.9738, 0.8742], ["O", 0.0374, 0.5903, 0.5915], ["O", 0.0249, 0.472, 0.9106], ["Al", 0.006, 0.832, 0.5187], ["O", 0.0077, 0.3325, 0.5248], ["O", 0.0603, 0.9629, 0.5424], ["Si", 0.6607, 0.603, 0.6322], ["O", 0.6369, 0.3705, 0.5353], ["O", 0.1849, 0.3227, 0.722], ["Si", 0.33, 0.6634, 0.8943], ["O", 0.9392, 0.3966, 0.6123], ["O", 0.1353, 0.9441, 0.6816], ["O", 0.5722, 0.5922, 0.9745], ["O", 0.4009, 0.7575, 0.7711], ["O", 0.028, 0.1488, 0.597], ["Al", 0.9773, 0.005, 0.587], ["O", 0.7892, 0.1401, 0.6542], ["O", 0.7948, 0.4266, 0.868], ["O", 0.1936, 0.4905, 0.5253], ["O", 0.2015, 0.5183, 0.9605], ["O", 0.3131, 0.6579, 0.4999], ["O", 0.7264, 0.7963, 0.4919], ["Si", 0.9249, 0.4215, 0.4983], ["O", 0.3322, 0.8546, 0.4488], ["Al", 0.1839, 0.0436, 0.5219], ["O", 0.8381, 0.7167, 0.8044], ["Al", 0.7144, 0.9571, 0.8936], ["Al", 0.7703, 0.4809, 0.6987], ["O", 0.4155, 0.547, 0.7853], ["O", 0.7551, 0.2721, 0.8046], ["O", 0.4069, 0.3969, 0.9803], ["Al", 0.3344, 0.5465, 0.5402], ["O", 0.5919, 0.7296, 0.6338], ["O", 0.0115, 0.5194, 0.4771], ["Si", 0.5589, 0.9376, 0.8248], ["Si", 0.0512, 0.3243, 0.9023], ["Al", 0.6982, 0.5008, 0.5467], ["O", 0.2494, 0.0368, 0.5997], ["O", 0.152, 0.0674, 0.4682], ["Si", 0.2955, 0.8824, 0.939], ["Al", 0.5223, 0.6786, 0.7942], ["O", 0.6472, 0.8596, 0.5741], ["O", 0.1479, 0.6444, 0.4404], ["O", 0.9791, 0.8488, 0.8405], ["Si", 0.1347, 0.5938, 0.6916], ["O", 0.1937, 0.9212, 0.812], ["Si", 0.6055, 0.7112, 0.4955], ["Al", 0.5423, 0.2227, 0.9143], ["O", 0.5182, 0.3253, 0.775], ["O", 0.6391, 0.3993, 0.7071], ["Al", 0.7091, 0.1448, 0.8327]]}, "definitions": "The barrier for holes is the channel's valence edge less the insulator's, and that for electrons is the insulator's conduction edge less the channel's. By our own rule, the glass's valence edge passes over one filled level for every 20 anions, which in oxides usually puts it 0.2 to 0.7 eV under the highest, and with nitrogen can put it further. Its conduction edge passes over up to as many empty levels that are spread over fewer than ten atoms.", "run_times": ["r²SCAN and HSE06 on the channel's crystal in our DFT code (8 atoms): 46 s on 16 vCPUs (Intel Xeon).", "melt, quench and vibrations of the glass with PET-MAD, 6 runs (116 atoms): 2,317 to 2,415 s each on 4 vCPUs (AMD EPYC).", "r²SCAN relaxation of the glass in our DFT code, 6 runs (116 atoms): 118 to 211 s each on 16 vCPUs (AMD EPYC, Intel Xeon).", "levels of the glass in our DFT code, once with HSE06 and twice with dielectric-dependent PBE0, 6 runs (116 atoms): 167 to 314 s each on 16 vCPUs (AMD EPYC, Intel Xeon).", "melt and quench of the insulator on the channel with PET-MAD, 10 runs (254 atoms): 567 to 1,715 s each on 16 vCPUs (AMD EPYC, Intel Xeon).", "r²SCAN relaxation of the stack in our DFT code, 10 runs (254 atoms): 261 to 694 s each on 16 vCPUs (Intel Xeon)."]}